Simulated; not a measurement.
{"formula": "NbRhAl2", "space_group": "P4/mmm", "property": "relaxed structure and formation energy", "method": {"name": "r²SCAN", "program": "dft", "known_error": "On alloys and other crystals with few anions or none in our tests, it missed measured formation enthalpies by 0.05 eV per atom and volumes by 1.5% on average. Its competing phases and elements may have used any of our builds. Put on one zero, their energies agreed within 0.13 meV per atom in nine of ten, but about one magnetic run in fifty ended in another state."}, "notes": ["A learned potential took the relaxation's first steps, and DFT finished it. No distortion of lower symmetry was looked for, except any that an order of spins or orbitals brings, so the crystal may be unstable against one.", "The hull is built from a list of measured and predicted phases of these elements, in the same method. Most of those were relaxed by a learned potential and then loosely by DFT, which in a few left the potential's cell as it was.", "In our tests the cohesive energies of 22 transition metals missed by 0.4 eV per atom on average, and a compound carries its elements' errors in proportion.", "The states at the Fermi level are averaged over about 0.1 eV.", "The formation energy is relative to bcc Nb, fcc Rh and fcc Al.", "Our list of phases has no other structure of this formula, so none was compared."], "structure": {"cell": {"a": 2.941, "c": 6.897}, "sites": [["Nb", "1a", 0, 0, 0], ["Rh", "1b", 0, 0, 0.5], ["Al", "2h", 0.5, 0.5, 0.2842]], "relaxed_in": "r²SCAN", "before_relaxation": {"source": "a calculated one from the Alexandria database", "space_group": "P4/mmm", "cell": {"a": 2.963, "c": 6.924}, "sites": [["Nb", "1a", 0, 0, 0], ["Rh", "1b", 0, 0, 0.5], ["Al", "2h", 0.5, 0.5, 0.2834]]}}, "values": {"formation_energy_eV_per_atom": -0.763, "energy_above_hull_meV_per_atom": 35, "cohesive_energy_eV_per_atom": 5.53, "band_gap_eV": 0.0, "states_at_fermi_level_per_eV_per_atom": 0.35, "unenhanced_sommerfeld_coefficient_mJ_per_K2_per_mol_of_atoms": 0.82, "density_g_per_cm3": 6.95, "volume_Å3_per_atom": 14.91, "magnetic_order": "none", "dimensions_of_bonding": 3, "is_polar": false, "nearest_neighbours_Å": {"Rh–Al": 2.56, "Nb–Al": 2.86}, "neighbours": {"Nb": "8 Al at 2.86 Å and 4 Nb at 2.94 Å [cuboctahedron]", "Rh": "8 Al at 2.56 Å and 4 Rh at 2.94 Å [distorted cuboctahedron]", "Al": "4 Rh at 2.56 Å, 4 Nb at 2.86 Å and 5 Al (4 at 2.94 and 1 at 2.98 Å)"}, "shortest_distances_of_other_pairs_Å": {"Nb–Rh": 3.45}, "lowest_mixture_of_other_formulas": [{"formula": "Nb2RhAl3", "space_group": "P6_3/mmc", "share_of_atoms": 0.75, "formation_energy_eV_per_atom": -0.676, "structure_is_by_analogy": true}, {"formula": "RhAl", "space_group": "Pm-3m", "share_of_atoms": 0.25, "formation_energy_eV_per_atom": -1.167, "structure_is_from": "the Materials Project"}], "energy_above_that_mixture_meV_per_atom": 35}, "notes_on_the_results": {"notes": ["No lower state came from starting with parallel or opposed spins."]}, "run_times": {"relaxation_and_ground_state": ["The learned potential PET-MAD, first guess at the structure, which DFT may not use (4 atoms): 11 s on 4 vCPUs (Intel Xeon).", "r²SCAN single point, 9 runs: from 5 s (4 atoms, 144 k-points, spin-polarised) to 17 s (8 atoms, 288 k-points, spin-polarised, light settings) on 4 vCPUs, summing to 79 s.", "r²SCAN relaxation (4 atoms, 600 k-points, 6 steps): 9 s on 4 vCPUs (AMD EPYC).", "r²SCAN relaxation (4 atoms, 3,468 k-points, 6 steps): 16 s on 16 vCPUs (Intel Xeon).", "r²SCAN single point with band energies (4 atoms, 726 k-points, bands at 325 k-points): 7 s on 4 vCPUs (Intel Xeon).", "Together these used 11 vCPU-minutes."]}}